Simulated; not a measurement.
{"formula": "Sr4Zn3F14", "space_group": "P-62m", "property": "spin–orbit splittings at the band edges", "method": {"name": "r²SCAN with spin–orbit coupling", "program": "dft", "known_error": "In our tests on 11 semiconductors with no atom heavier than tellurium, r²SCAN's split-off energies were typically 5% under the measured ones (in Carrier and Wei, arXiv:cond-mat/0403409), while its gaps are usually too narrow, and its spin splittings have had only one test against measurement (Sakano et al., arXiv:1205.3005)."}, "notes": ["The bands, and so the gap, were made self-consistent with spin–orbit coupling, with no atom moved.", "The remaining notes are on the crystal's structure and ground state.", "The gap of a halide in r²SCAN is typically 25 to 35% too narrow, by our tests."], "structure": {"cell": {"a": 6.763, "c": 7.115}, "sites": [["Sr", "2c", "1/3", "2/3", 0], ["Sr", "2e", 0, 0, 0.2382], ["Zn", "3g", 0.4582, 0, 0.5], ["F", "2d", "1/3", "2/3", 0.5], ["F", "3f", 0.7333, 0, 0], ["F", "3g", 0.7586, 0, 0.5], ["F", "6i", 0.3903, 0, 0.2325]], "relaxed_in": "r²SCAN", "starting_structure": "a measured one from the Crystallography Open Database"}, "values": {"r²SCAN_gap_without_the_coupling_eV": 5.65, "r²SCAN_gap_with_the_coupling_eV": 5.64, "valence_top_at": "A", "conduction_bottom_at": "Γ", "valence_spin_splitting_meV": 0, "valence_spin_splitting_coefficient_α_eV_Å": "under 0.05", "conduction_spin_splitting_meV": 0, "conduction_spin_splitting_coefficient_α_eV_Å": "under 0.05"}, "ground_state": {"method": "r²SCAN", "program": "dft", "energy_above_hull_meV_per_atom": 6, "magnetic_order": "none"}, "notes_on_the_results": {"notes": ["Without the coupling, neither edge is a threefold level that lies clear of the other bands, so no split-off energy is given.", "Spins at the valence edge: the band's two branches lie within 1 meV of each other. Near A they have no splitting that is linear in k, or one with a coefficient under 0.05 eV Å.", "Spins at the conduction edge: the band's two branches lie within 1 meV of each other. Near Γ they have no splitting that is linear in k, or one with a coefficient under 0.05 eV Å.", "The remaining notes are on the crystal's structure and ground state.", "The crystal's relaxation began in space group Cm with 21 atoms in the primitive cell, and ended within 0.03 Å of the higher symmetry of space group P-62m."]}, "run_times": {"this_property": ["r²SCAN+SOC single point with band energies (21 atoms, 36 k-points, with a search for the band edges): 11 min on 16 vCPUs (AMD EPYC)."]}}